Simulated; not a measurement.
{"property": "core-level binding energies and their shifts (XPS)", "surface": "bare MgO(100)", "species": "C4F6 (hexafluorobutadiene), adsorbed whole. 1 of its C is bonded to 1 O of the surface; 3 of its F are each bonded to 1 Mg of the surface; 1 of its C is bonded to 1 Mg of the surface.", "structure_from": "r²SCAN+rVV10 in our DFT code relaxed it, after a search with a learned potential. It's the lowest structure found in which the adsorbate stays whole, but the search also met a lower product of a reaction. In that functional it lies at -1.16 eV from the clean slab and the free adsorbate.", "series": ["Core levels after adsorption of the fluorocarbons on bare MgO(100), changing the carbon frame", "Core levels after adsorption of C4F6 on bare oxides, changing the oxide"], "slab": "The slab was cut from the bulk crystal, with 3 planes, of which the lowest is held. Its back is bare and relaxed. Here its cell has 48 Mg, 48 O, 6 F and 4 C in all, on 1.41 nm², which makes 0.71 of the added species per nm².", "definition": "A binding energy is the energy that takes one electron out of that atom's core shell, with the other electrons relaxed and the nuclei held, as in the main line of an X-ray photoelectron spectrum (XPS). It counts from the clean face's vacuum level, with the substrate's own lines held where they are on the clean face, as spectra are aligned in practice. A measured spectrum counts from the sample's Fermi level, and so lies several eV lower, so it's the distances between the lines here, the substrate's included, that compare with one. A shift is this line less the other, so that a positive one is a higher binding energy. Its initial-state part is the change in the depth of the shell's Kohn–Sham level without a hole, and its final-state part is the rest, which is negative where the hole is better screened. Satellites, multiplets and vibrations are left out.", "method": "Plane-wave PAW DFT in VASP 6.6.1, in r²SCAN, HSE06 and PBEsol, all on that one structure, with a cutoff of 450 eV, real-space projectors, Gaussian smearing of 0.05 eV, the Γ point, and the Coulomb kernel cut off across the vacuum. The PAW files are Mg_GW, O, F and C. Each energy is the difference of two self-consistent total energies, with and without the hole (ΔSCF). The hole is spherical and has no spin, and the rest of the core is frozen. The runs have no spin. The electron leaves the slab. Our own classical correction turns the thin slab, with a hole in every cell, into a thick solid with one hole. It treats the hole as a charge in a layered dielectric (after Komsa and Pasquarello, Phys. Rev. Lett. 110, 095505, 2013), whose permittivity is the slab's own answer to a field in r²SCAN. With a hole the bands' fillings are held, with few or no empty bands, so VASP's warnings of too few bands and of their order are expected. The energy is minimised until a step gains under 3 meV, or for at most 16 steps (twice, if those still gain over 30), in PBEsol from the ground state's orbitals, and then in each other functional from the last one's. That aims at the state which grows out of the ground state, though where the hole pulls an empty level down, electrons can drift into it. Charges are Bader's, from critic2, and count the hole's own. They're only a rough guide to a shift, since a hole makes its atom's basin swell, and the border between two atoms of one element moves easily. So a species' gain of Bader electrons overstates what the hole draws from the slab, most of all where its atom is bonded to the surface. A bond here is a distance within about 0.4 Å of the sum of two covalent radii.", "scale": "The calculation gives only differences, so each functional is made to match one measured line of each element, which no shift depends on: F 1s at 694.31 eV in HF gas (as given by Beach, 1985); C 1s at 290.84 eV in CH4 gas (as given by Wang and Chong, 2025); Mg 2p3/2 at 49.5 eV from the Fermi level in magnesium (as given by the X-Ray Data Booklet), with HSE06 made to match r²SCAN on MgCp2 gas instead; O 1s at 539.9 eV in H2O gas (as given by Ozaki et al., 2016). ", "known_errors": "Our lab check was on OH, water and small molecules on oxides, half of them on TiO₂. r²SCAN missed 14 measured shifts between two lines of one element in one sample by 0.30 eV on average, or 11% of their mean size (HSE06 by 0.31 eV and PBEsol by 0.29 eV), and by 1.1 at most, and had the right sign in 14 of the 14 of 0.2 eV or more. It missed 4 distances between lines of unlike elements by 0.34 eV on average, or 0.16% (HSE06 by 0.26 eV and PBEsol by 0.53 eV), and by 0.5 at most. That met our own marks. It had no case like this one, with such a species on this sort of substrate, so these values' errors may be larger. The scale of Mg is set in a metallic crystal, and carries over to other materials less well. On such scales r²SCAN's binding energies of gases were off from measurements by -0.1 to +0.1 eV for Sn, -1.2 to -0.3 eV for Ti, -1.1 to -0.3 eV for Cr, +0.3 to +0.4 eV for Fe and +0.2 to +0.9 eV for Co (at most 0.3%), and no other element was tested. A distance between such a line and another element's has that error too, and shifts between like compounds should be surer. On the molecules by which we chose the PAW files, r²SCAN's shifts differed on average from those of all-electron PySCF, whose whole core relaxes, by 0.03 eV for F (3%; 8 molecules; 0.01 eV in the final-state part alone), 0.05 eV for C (1%; 10 molecules; 0.03 eV in the final-state part alone), 0.29 eV for Mg (12%; 4 molecules; 0.07 eV in the final-state part alone) and 0.03 eV for O (2%; 8 molecules; 0.05 eV in the final-state part alone). In tests on a few insulators and semiconductors, a line moved by 0.03 eV on average and 0.16 at most with the holes twice as far apart, at the same coverage (21 holes, in PBEsol); by 0.03 eV on average and 0.10 at most with a thicker slab (9 holes, in PBEsol); by 0.01 eV on average and 0.08 at most with a finer k-mesh (15 holes, in PBEsol); by 0.03 eV on average and 0.13 at most with a cutoff of 600 eV and exact projectors (9 holes, in r²SCAN). Between our thin slabs of one compound, the distance of the substrate's own lines from each other varies by up to about 0.4 eV (0.7 in SrTiO₃). No shift of a surface species from a free molecule was checked against measurements, and such a one also has the error of the face's vacuum level. The lines are for this coverage, and include the field of the species in the other cells. In three PBEsol tests outside metals, a quarter of the coverage moved a line by 0.14 to 0.37 eV, or 14 to 27% of the species' change to the vacuum level. A line also depends on its structure: bonds 0.02 Å shorter moved one molecule's Hf 4f by 0.22 eV.", "substrate": {"about": "Its own lines are of a hole on one atom near the clean slab's middle, which is only 2 Å under its outermost atoms, moved by their initial-state shifts to the mean of that element's atoms there.", "binding_energy_eV": {"Mg 2p3/2": {"r²SCAN": 53.14, "HSE06": 53.14, "PBEsol": 53.01}, "O 1s": {"r²SCAN": 533.87, "HSE06": 533.69, "PBEsol": 534.04}}, "electronic_permittivity_in_the_slab's_middle_in_r²SCAN": 3.1, "change_of_the_vacuum_level_from_the_clean_face's_in_r²SCAN_eV": 0.93}, "lines": [{"line": "F 1s", "atom": "F1", "which_is": "F in C4F6, bonded to C, and to Mg of the surface", "atoms_like_it_with_itself": 1, "bond_lengths_ang": {"C": [1.52], "surface Mg": [2.08]}, "height_over_the_clean_face's_outermost_heavy_atom_ang": 2.1, "binding_energy_eV": {"r²SCAN": 690.18, "HSE06": 690.11, "PBEsol": 690.22}, "shifts": [{"from": "free C4F6's F bonded to C (the one at 693.71 eV in r²SCAN, 1.35 Å from its heavy neighbour)", "eV": {"r²SCAN": -3.53, "HSE06": -3.66, "PBEsol": -3.48}, "initial-state_part_in_r²SCAN_eV": -1.88, "final-state_part_in_r²SCAN_eV": -1.65}], "in_r²SCAN": {"bader_charge_without_and_with_the_hole_e": [-0.67, 0.01], "species'_gain_of_bader_electrons_with_the_hole": 0.14, "correction_for_the_hole's_images_already_included_eV": 2.25}}, {"line": "F 1s", "atom": "F2", "which_is": "F in C4F6, bonded to C, and to Mg of the surface", "atoms_like_it_with_itself": 2, "bond_lengths_ang": {"C": [1.44], "surface Mg": [2.22]}, "height_over_the_clean_face's_outermost_heavy_atom_ang": 2.1, "binding_energy_eV": {"r²SCAN": 691.09, "HSE06": 691.03, "PBEsol": 691.04}, "shifts": [{"from": "free C4F6's F bonded to C (the mean of 2 such atoms, at 694.78 eV in r²SCAN)", "eV": {"r²SCAN": -3.69, "HSE06": -3.8, "PBEsol": -3.72}, "initial-state_part_in_r²SCAN_eV": -2.09, "final-state_part_in_r²SCAN_eV": -1.6}], "in_r²SCAN": {"bader_charge_without_and_with_the_hole_e": [-0.67, 0.04], "species'_gain_of_bader_electrons_with_the_hole": 0.2, "range_of_the_like_atoms'_initial-state_shifts_from_this_one_eV": [0.0, 0.6], "correction_for_the_hole's_images_already_included_eV": 2.19}}, {"line": "C 1s", "atom": "C3", "which_is": "C in C4F6, bonded to 2 F and C, and to O of the surface", "atoms_like_it_with_itself": 1, "bond_lengths_ang": {"F": [1.41, 1.44], "C": [1.46], "surface O": [1.35]}, "height_over_the_clean_face's_outermost_heavy_atom_ang": 1.6, "doubt": "Its energy was slow to settle, probably as electrons drifted into a level that the hole pulls down. So every functional's value may include some or all of that transfer, and a measured line may be split, or lie higher. ", "binding_energy_eV": {"r²SCAN": 295.27, "HSE06": 295.55, "PBEsol": 295.06}, "shifts": [{"from": "free C4F6's C bonded to 2 F and C", "eV": {"r²SCAN": -0.82, "HSE06": -0.71, "PBEsol": -0.9}, "initial-state_part_in_r²SCAN_eV": -0.03, "final-state_part_in_r²SCAN_eV": -0.79}], "in_r²SCAN": {"bader_charge_without_and_with_the_hole_e": [1.53, 0.51], "species'_gain_of_bader_electrons_with_the_hole": 0.74, "correction_for_the_hole's_images_already_included_eV": 2.18}}, {"line": "C 1s", "atom": "C4", "which_is": "C in C4F6, bonded to 2 C and F, and to Mg of the surface", "atoms_like_it_with_itself": 1, "bond_lengths_ang": {"C": [1.43, 1.46], "F": [1.52], "surface Mg": [2.45]}, "height_over_the_clean_face's_outermost_heavy_atom_ang": 2.3, "binding_energy_eV": {"r²SCAN": 290.21, "HSE06": 290.36, "PBEsol": 290.25}, "shifts": [{"from": "free C4F6's C bonded to 2 C and F", "eV": {"r²SCAN": -3.95, "HSE06": -3.97, "PBEsol": -3.84}, "initial-state_part_in_r²SCAN_eV": -2.73, "final-state_part_in_r²SCAN_eV": -1.22}], "in_r²SCAN": {"bader_charge_without_and_with_the_hole_e": [0.25, -0.61], "species'_gain_of_bader_electrons_with_the_hole": 0.2, "correction_for_the_hole's_images_already_included_eV": 2.28}}, {"line": "F 1s", "atom": "F5", "which_is": "F in C4F6, bonded to C", "atoms_like_it_with_itself": 1, "bond_lengths_ang": {"C": [1.37]}, "height_over_the_clean_face's_outermost_heavy_atom_ang": 4.6, "binding_energy_eV": {"r²SCAN": 690.93, "HSE06": 690.92, "PBEsol": 690.92}, "shifts": [{"from": "free C4F6's F bonded to C (the one at 693.71 eV in r²SCAN, 1.35 Å from its heavy neighbour)", "eV": {"r²SCAN": -2.78, "HSE06": -2.84, "PBEsol": -2.78}, "initial-state_part_in_r²SCAN_eV": -1.71, "final-state_part_in_r²SCAN_eV": -1.07}], "in_r²SCAN": {"bader_charge_without_and_with_the_hole_e": [-0.65, 0.06], "species'_gain_of_bader_electrons_with_the_hole": 0.15, "correction_for_the_hole's_images_already_included_eV": 2.45}}, {"line": "F 1s", "atom": "F6", "which_is": "F in C4F6, bonded to C", "atoms_like_it_with_itself": 2, "bond_lengths_ang": {"C": [1.31]}, "height_over_the_clean_face's_outermost_heavy_atom_ang": 5.4, "binding_energy_eV": {"r²SCAN": 692.78, "HSE06": 692.77, "PBEsol": 692.77}, "shifts": [{"from": "free C4F6's F bonded to C (the mean of 2 such atoms, at 694.78 eV in r²SCAN)", "eV": {"r²SCAN": -2.0, "HSE06": -2.06, "PBEsol": -1.99}, "initial-state_part_in_r²SCAN_eV": -1.26, "final-state_part_in_r²SCAN_eV": -0.74}], "in_r²SCAN": {"bader_charge_without_and_with_the_hole_e": [-0.65, 0.08], "species'_gain_of_bader_electrons_with_the_hole": 0.13, "range_of_the_like_atoms'_initial-state_shifts_from_this_one_eV": [0.0, 0.06], "correction_for_the_hole's_images_already_included_eV": 2.54}}, {"line": "C 1s", "atom": "C7", "which_is": "C in C4F6, bonded to 2 C and F", "atoms_like_it_with_itself": 1, "bond_lengths_ang": {"C": [1.34, 1.43], "F": [1.37]}, "height_over_the_clean_face's_outermost_heavy_atom_ang": 3.6, "binding_energy_eV": {"r²SCAN": 291.54, "HSE06": 291.67, "PBEsol": 291.51}, "shifts": [{"from": "free C4F6's C bonded to 2 C and F", "eV": {"r²SCAN": -2.62, "HSE06": -2.66, "PBEsol": -2.58}, "initial-state_part_in_r²SCAN_eV": -1.68, "final-state_part_in_r²SCAN_eV": -0.94}], "in_r²SCAN": {"bader_charge_without_and_with_the_hole_e": [0.79, -0.57], "species'_gain_of_bader_electrons_with_the_hole": 0.15, "correction_for_the_hole's_images_already_included_eV": 2.41}}, {"line": "C 1s", "atom": "C8", "which_is": "C in C4F6, bonded to 2 F and C", "atoms_like_it_with_itself": 1, "bond_lengths_ang": {"F": [1.31, 1.32], "C": [1.34]}, "height_over_the_clean_face's_outermost_heavy_atom_ang": 4.1, "doubt": "Its energy was slow to settle, probably as electrons drifted into a level that the hole pulls down. So every functional's value may include some or all of that transfer, and a measured line may be split, or lie higher. ", "binding_energy_eV": {"r²SCAN": 294.01, "HSE06": 294.14, "PBEsol": 293.89}, "shifts": [{"from": "free C4F6's C bonded to 2 F and C", "eV": {"r²SCAN": -2.09, "HSE06": -2.13, "PBEsol": -2.07}, "initial-state_part_in_r²SCAN_eV": -1.3, "final-state_part_in_r²SCAN_eV": -0.79}], "in_r²SCAN": {"bader_charge_without_and_with_the_hole_e": [1.04, 0.26], "species'_gain_of_bader_electrons_with_the_hole": 0.17, "correction_for_the_hole's_images_already_included_eV": 2.41}}, {"line": "Mg 2p3/2", "atom": "Mg9", "which_is": "surface Mg bonded to 5 O, and to C of the species", "atoms_like_it_with_itself": 1, "bond_lengths_ang": {"O": [2.01, 2.1, 2.15, 2.26, 2.36], "species C": [2.45]}, "height_over_the_clean_face's_outermost_heavy_atom_ang": 0.2, "binding_energy_eV": {"r²SCAN": 53.88, "HSE06": 53.94, "PBEsol": 53.71}, "shifts": [{"from": "the substrate's own line", "eV": {"r²SCAN": 0.74, "HSE06": 0.79, "PBEsol": 0.7}, "initial-state_part_in_r²SCAN_eV": 0.63, "final-state_part_in_r²SCAN_eV": 0.11}], "in_r²SCAN": {"bader_charge_without_and_with_the_hole_e": [1.67, 2.21], "correction_for_the_hole's_images_already_included_eV": 2.0}}, {"line": "O 1s", "atom": "O10", "which_is": "surface O bonded to 4 Mg, and to C of the species", "atoms_like_it_with_itself": 1, "bond_lengths_ang": {"Mg": [2.15, 2.22, 2.34, 2.36], "species C": [1.35]}, "height_over_the_clean_face's_outermost_heavy_atom_ang": 0.3, "binding_energy_eV": {"r²SCAN": 537.11, "HSE06": 537.02, "PBEsol": 537.11}, "shifts": [{"from": "the substrate's own line", "eV": {"r²SCAN": 3.24, "HSE06": 3.32, "PBEsol": 3.07}, "initial-state_part_in_r²SCAN_eV": 2.78, "final-state_part_in_r²SCAN_eV": 0.46}], "in_r²SCAN": {"bader_charge_without_and_with_the_hole_e": [-1.43, -0.82], "correction_for_the_hole's_images_already_included_eV": 2.06}}, {"line": "Mg 2p3/2", "atom": "Mg11", "which_is": "surface Mg bonded to 5 O, and to F of the species", "atoms_like_it_with_itself": 3, "bond_lengths_ang": {"O": [1.99, 2.11, 2.12, 2.12, 2.15], "species F": [2.22]}, "height_over_the_clean_face's_outermost_heavy_atom_ang": 0.0, "binding_energy_eV": {"r²SCAN": 54.06, "HSE06": 54.13, "PBEsol": 53.91}, "shifts": [{"from": "the substrate's own line", "eV": {"r²SCAN": 0.92, "HSE06": 0.99, "PBEsol": 0.91}, "initial-state_part_in_r²SCAN_eV": 0.67, "final-state_part_in_r²SCAN_eV": 0.25}], "in_r²SCAN": {"bader_charge_without_and_with_the_hole_e": [1.68, 2.29], "correction_for_the_hole's_images_already_included_eV": 1.95}}], "agreement_of_the_functionals": {"shifts_whose_sign_they_agree_on": 11, "shifts_whose_sign_they_disagree_on": 0, "their_mean_span": "0.12 eV, or 5% of the shifts' mean size"}, "clean_face's_top_atoms'_binding_energies_in_r²SCAN_eV": ["O bonded to 5 Mg, 0.0 Å deep: 533.71", "Mg bonded to 5 O, 0.0 Å deep: 53.87"], "structure": {"about": "In Å, with z along the outward normal. The atoms with lines are numbered, and the rest of the species and the slab's nearest atoms follow.", "cell_ang": [[11.866, 0.0, 0.0], [0.0, 11.866, 0.0], [0.0, 0.0, 20.0]], "atoms": ["F1 0.00 0.00 0.00", "F2 2.68 0.01 0.02", "C3 1.92 -1.12 -0.43", "C4 0.62 -1.37 0.19", "F5 1.20 -0.95 2.52", "F6 -0.14 -3.11 3.31", "C7 0.56 -1.71 1.57", "C8 -0.11 -2.76 2.04", "Mg9 0.10 -2.56 -1.89", "O10 1.85 -0.98 -1.78", "Mg11 3.30 0.58 -2.03", "F 2.80 -2.18 -0.11", "F -0.80 -3.61 1.31", "O 4.71 1.99 -2.08", "O -1.29 -4.00 -2.07", "Mg 0.11 0.57 -1.99", "Mg 3.32 -2.61 -2.10", "O -1.29 -1.01 -2.14", "O 1.71 1.96 -2.08", "O 3.18 0.46 -4.15", "O 4.70 -1.01 -2.10", "O 1.71 -3.97 -2.08", "O 0.26 -2.47 -4.15", "Mg 1.71 -1.01 -4.26", "Mg -2.76 -2.49 -2.12", "Mg 3.19 3.46 -2.11", "Mg 6.19 0.47 -2.12", "Mg 0.23 -5.47 -2.11", "Mg 4.69 1.97 -4.19", "Mg 1.71 1.95 -4.16", "Mg 4.69 -1.00 -4.17", "Mg -1.25 -3.97 -4.18", "Mg -1.24 -1.02 -4.17", "Mg 1.70 -3.96 -4.16", "O 3.18 -2.47 -4.16", "O -1.29 1.99 -2.09", "O 0.26 0.45 -4.14"]}, "run_times": ["the ground state of a slab in VASP, in PBEsol and then r²SCAN and then HSE06, with its answer to a field (106 atoms): 1,083 s on 16 vCPUs (AMD EPYC).", "a core hole of a slab in VASP, in PBEsol and then r²SCAN and then HSE06, 11 runs (106 atoms): 373 to 660 s each on 16 vCPUs (AMD EPYC, Intel Xeon)."]}